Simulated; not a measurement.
{"formula": "MoSi2", "space_group": "I4/mmm", "property": "the elastic constants, and the bulk, shear and Young's moduli", "method": {"name": "small strains, starting from the crystal as relaxed in BEEF-vdW", "program": "VASP 6.6.1", "run_in": "BEEF-vdW", "as_run": ["VASP strained the relaxed crystal, in BEEF-vdW."], "in_general": "The cell is strained slightly along each independent direction, its atoms are relaxed, and the elastic constants are read from the stresses, in the ground state's own method and magnetic order. The moduli are Hill's means for a dense polycrystal at 0 K. They say how a perfect crystal gives at first, and nothing of when it yields or breaks. Our DFT code, VASP or ABINIT gives the forces and stresses, and our own scripts fit the constants to them. Outside our DFT code they also relax the atoms, and they correct VASP's stress for its cutoff."}, "notes": ["VASP strained the relaxed crystal, in BEEF-vdW."], "structure": {"cell": {"a": 3.211, "c": 7.868}, "sites": [["Mo", "2a", 0, 0, 0], ["Si", "4e", 0, 0, 0.3348]], "relaxed_in": "BEEF-vdW", "starting_structure": "a measured one from the Crystallography Open Database"}, "values": {"bulk_modulus_in_GPa": 207, "shear_modulus_in_GPa": 183, "Young's_modulus_in_GPa": 424}, "notes_on_the_results": {"notes": ["Elastic constants in GPa (atoms relaxed under strains of about 2%, x along a and y in the plane of a and b): C₁₁ = 395, C₁₂ = 113, C₁₃ = 87.7, C₃₃ = 501, C₄₄ = 197, C₆₆ = 194.", "A polycrystal, by Hill's mean: bulk modulus 207 GPa, shear modulus 183 GPa, Young's modulus 424 GPa, Poisson's ratio 0.16."]}, "run_times": {"this_calculation": ["The learned potential PET-OMat, finite-difference Hessian to precondition DFT's relaxation, 4 runs (3 atoms): 12 to 16 s each on 4 vCPUs (Intel Xeon), summing to 53 s.", "VASP, BEEF-vdW relaxation in a fixed cell for the elastic constants, 4 runs (3 atoms, 23×23×23 k-mesh, 2 steps): 2.9 to 13 min each on 16 vCPUs, summing to 28 min.", "Together these used 7.4 vCPU-hours."]}}